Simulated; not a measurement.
{"formula": "NaAgCaF4", "space_group": "Imma", "property": "band gap", "method": {"name": "HSE06, without phonons or spin–orbit coupling, but for the values that name the coupling", "program": "dft"}, "notes": ["The change that spin–orbit coupling makes to the gap is from HSE06 made self-consistent with it."], "structure": {"cell": {"a": 6.472, "b": 7.109, "c": 9.644}, "sites": [["Na", "4c", 0.25, 0.25, 0.25], ["Ag", "4e", 0, 0.25, 0.6561], ["Ca", "4a", 0, 0, 0], ["F", "8h", 0, 0.0309, 0.2293], ["F", "8i", 0.2189, 0.25, 0.0065]], "relaxed_in": "r²SCAN", "starting_structure": "a calculated one from the Alexandria database"}, "values": {"band_gap_eV": 4.47, "gap_type": "direct", "valence_top_at": "Γ", "conduction_bottom_at": "Γ", "least_direct_gap_eV": 4.47, "band_gap_with_spin_orbit_eV": 4.35, "least_direct_gap_with_spin_orbit_eV": 4.35}, "ground_state": {"method": "r²SCAN", "program": "dft", "energy_above_hull_meV_per_atom": 87, "band_gap_eV": 2.97, "magnetic_order": "none"}, "notes_on_the_results": {"on_the_method": {"known_error": "In our tests on ten ionic halides to which it gave 4 to 6 eV, HSE06 was 1.1 to 2.6 eV narrower than the measured band gap."}}, "run_times": {"this_property": ["HSE06 single point with band energies (14 atoms, 48 k-points, bands at 3 k-points): 18 s on 16 vCPUs (Intel Xeon).", "r²SCAN+SOC single point with band energies (14 atoms, 3×3×3 k-mesh, with a search for the band edges over many further k-points): 5 s on 16 vCPUs (AMD EPYC).", "HSE06+SOC single point (14 atoms, 48 k-points): 52 s on 16 vCPUs (AMD EPYC).", "Together these used 20 vCPU-minutes."]}}